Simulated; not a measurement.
{"material": "amorphous Sn₆₂Ga₂₆W₁₂ oxide", "nominal_atomic_percent": {"Ga": 8.7, "O": 66.56, "Sn": 20.74, "W": 4.01}, "how_its_cells_were_made": "The learned potential PET-MAD-S 1.6 cooled 6 melts of about 100 atoms (starting temperature 3300 to 3500 K) at 72 to 78 K/ps, with its pressure corrected to DFT's, to 45% of their starting temperature, and then to 300 K in a few ps. VASP, in r²SCAN+rVV10 without spin, then relaxed each glass's atoms and volume at 0 K. Springs kept the hot anions from pairing. So fast a quench leaves more disorder than a real glass has, and the composition may really crystallise or unmix.", "cell": "Number 6 of 6. One cell's values scatter about the glass's.", "atoms_in_the_cell": {"Ga": 8, "O": 66, "Sn": 21, "W": 4}, "structure": {"method": "A learned potential's quench, last relaxed in r²SCAN+rVV10 by our DFT code.", "cubic_cell_side_angstrom": 10.744, "positions_angstrom": {"Ga": [[2.96, 0.89, 3.55], [9.75, 6.55, 5.0], [9.95, 8.88, 9.02], [4.58, 1.83, 1.31], [1.14, 8.96, 6.37], [0.86, 6.17, 2.27], [3.75, 5.27, 3.36], [7.82, 9.27, 6.23]], "O": [[7.58, 10.11, 4.48], [0.61, 9.64, 8.03], [1.87, 5.42, 8.15], [3.12, 6.72, 4.42], [4.18, 3.5, 4.14], [10.56, 9.36, 4.94], [10.56, 7.18, 8.41], [1.88, 2.21, 4.45], [7.96, 4.01, 3.63], [0.33, 8.34, 10.54], [8.57, 2.92, 7.54], [6.27, 4.29, 5.94], [5.85, 2.97, 2.11], [7.24, 9.7, 1.73], [2.4, 2.58, 7.59], [8.32, 4.49, 0.69], [8.31, 6.84, 10.08], [7.68, 6.73, 2.22], [1.41, 0.15, 6.05], [3.8, 6.63, 1.92], [1.77, 0.42, 10.03], [1.38, 7.95, 2.41], [0.19, 5.74, 0.58], [3.89, 0.79, 5.23], [8.96, 10.22, 9.67], [2.27, 9.83, 3.66], [5.52, 9.64, 9.23], [10.49, 0.59, 3.5], [2.0, 4.78, 2.82], [5.94, 7.61, 0.38], [5.79, 5.17, 0.27], [6.93, 1.36, 8.48], [10.02, 2.75, 5.18], [4.74, 0.6, 2.83], [3.55, 10.57, 8.06], [7.05, 5.4, 8.14], [3.73, 9.35, 1.22], [4.72, 6.9, 8.62], [5.63, 0.78, 0.2], [9.29, 5.4, 6.37], [0.01, 3.04, 1.92], [10.37, 5.57, 3.55], [8.27, 7.66, 4.93], [5.65, 5.39, 3.46], [2.73, 1.7, 1.8], [8.79, 0.19, 6.69], [5.94, 9.8, 6.45], [9.6, 8.65, 2.62], [0.61, 7.23, 5.76], [5.45, 7.09, 6.39], [10.72, 1.75, 7.71], [9.74, 1.98, 10.45], [9.98, 4.66, 8.87], [4.73, 4.46, 8.62], [6.53, 1.94, 4.84], [2.81, 8.13, 6.8], [0.76, 10.48, 1.5], [3.96, 2.33, 10.1], [1.14, 4.44, 5.75], [8.42, 8.26, 7.65], [1.24, 3.18, 10.19], [5.34, 8.8, 3.73], [2.77, 5.31, 10.56], [4.93, 2.17, 7.22], [2.8, 7.87, 9.93], [3.79, 4.87, 6.33]], "Sn": [[5.02, 0.96, 8.97], [2.91, 3.82, 9.19], [1.96, 9.37, 0.22], [4.62, 8.72, 7.61], [5.65, 0.02, 4.54], [1.19, 6.56, 9.72], [8.94, 1.16, 8.73], [3.45, 2.73, 5.83], [7.51, 8.49, 3.23], [8.79, 6.31, 8.11], [10.12, 3.93, 0.05], [4.31, 6.56, 10.64], [2.25, 6.16, 6.22], [10.37, 3.76, 7.01], [3.5, 8.26, 3.07], [0.59, 3.65, 3.82], [5.75, 9.58, 0.51], [1.71, 0.65, 8.0], [6.83, 2.5, 6.75], [0.98, 1.65, 0.76], [10.3, 0.79, 5.52]], "W": [[6.28, 3.71, 3.71], [5.44, 5.51, 7.27], [0.27, 9.56, 3.15], [7.36, 6.01, 0.62]]}}, "density": {"method": "The volume that VASP's r²SCAN+rVV10 gave after the learned potential's quench.", "known_error": "It was 4% from the measured density (root mean square) in 45 oxide glasses and dense films.", "g_per_cm3": 6.48}, "thermal_conductivity": {"method": "Calculated by the harmonic theory of Allen and Feldman, in r²SCAN+rVV10 without spin, by our plane-wave PAW DFT code. That relaxed the cell's atoms again at its volume, to 0.003 eV/Å, and found its force constants by perturbation theory, at 500 eV and Γ. They were interpolated to 4×4×4 wavevectors, with the long-ranged forces of the Born charges. A mode's diffusivity sums its couplings to the others by the heat flux, and we gave that sum's delta function a Gaussian's standard deviation of 1.1 meV, which is four spacings of the lower half of the modes. The modes have Bose–Einstein statistics, and the structure is frozen at every temperature. Anharmonicity, the long free paths of sound waves, any electrons' heat and a film's interfaces are left out.", "known_error": "It usually reads low, and it failed its check on films. For about 55 bulk oxide glasses at room temperature, it gave a median 0.8 of the measured value, and 0.65 to 1.1 for eight in ten. About a quarter of those were measured as diffusivities, which we multiplied by our own heat capacities. For 19 oxide and nitride films the median was 0.8 too, but that range was 0.5 to 1.6, and it predicted the changes between one laboratory's films no better than assuming none. In–Zn and In–Ga–Zn oxides read 0.45 to 0.75, and no oxide of Hf or Zr could be checked. Other temperatures are nearly unchecked, and the cold values can be much lower still, as Si₃N₄'s was at 100 K.", "at_300_k_w_per_m_k": 0.73, "along_x_y_and_z_at_300_k_w_per_m_k": [0.651, 0.79, 0.749], "by_temperature_w_per_m_k": {"100 K": 0.385, "150 K": 0.517, "200 K": 0.612, "250 K": 0.681, "300 K": 0.73, "400 K": 0.792, "500 K": 0.826, "600 K": 0.847}}, "dielectric_response": {"method": "Perturbation theory in r²SCAN+rVV10 by our DFT code, on a shifted 2×2×2 mesh, with the ions' part from the harmonic modes at Γ. One soft mode can dominate that part in a cell.", "known_error": "These weren't themselves checked against measurements. In 356 oxide cells both constants were a median 2% above those of a method in VASP, whose static constant erred by about 25% against measured oxides. That one was 1.6 to 1.8 times too high for five of nine films with much La or Zr, and only 0.4 to 0.6 of the four highest measured constants, those of Nb₂O₅, SrTa₂O₆, LaLuO₃ and a bismuth borate.", "electronic_dielectric_constant": 4.15, "static_dielectric_constant": 13.7, "mean_born_charges_e": {"Ga": 3.11, "O": -2.05, "Sn": 4.2, "W": 5.61}}, "run_times": ["r²SCAN+rVV10 relaxation, perturbation theory with a field and Allen–Feldman sums in our DFT code (99 atoms): 746 s on 16 vCPUs (AMD EPYC)."]}